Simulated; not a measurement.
{"formula": "MgRuSn", "space_group": "P4/nmm", "property": "plasma frequency and Fermi velocity", "method": {"name": "r²SCAN", "program": "The DFT code and BoltzTraP2 26.3.1", "known_error": "In our tests on 28 metals, its plasma frequencies missed the measured ones by 13% in the median and were mostly too high, most of all in the magnets Fe and FeSn, at 1.7 and 2.6 times the measured."}, "notes": ["BoltzTraP2 interpolated the bands from 396 irreducible k-points. The sums over the Fermi surface are at 300 K, without spin–orbit coupling. The plasma frequency is Drude's, unscreened. All electrons are taken to have one mean free path λ, which isn't calculated. Correlations that make electrons heavier are left out."], "structure": {"origin_choice": 2, "cell": {"a": 4.362, "c": 6.27}, "sites": [["Mg", "2c", 0.25, 0.25, 0.2772], ["Ru", "2a", 0.75, 0.25, 0], ["Sn", "2c", 0.25, 0.25, 0.7553]], "relaxed_in": "r²SCAN", "starting_structure": "a calculated one from the Open Quantum Materials Database"}, "values": {"plasma_frequency_eV": 2.54, "rms_fermi_velocity_1e5_m_per_s": 3.39, "resistivity_times_mean_free_path_1e-16_ohm_m2": 28.4, "lowest_plasma_frequency_eV": 1.29, "highest_plasma_frequency_eV": 2.98, "resistivity_times_mean_free_path_along_best_axis_1e-16_ohm_m2": 21.6, "resistivity_times_mean_free_path_along_worst_axis_1e-16_ohm_m2": 75.3}, "ground_state": {"method": "r²SCAN", "program": "dft", "energy_above_hull_meV_per_atom": 0, "magnetic_order": "none"}, "notes_on_the_results": {"notes": ["The plasma frequency is 2.98 eV in the ab plane and 1.29 along c, with a root mean square of 2.54. On their own k-mesh, these sums have 0.43 states per eV and atom at the Fermi level.", "The resistivity times λ is 21.6 × 10⁻¹⁶ Ω m² in the ab plane and 75.3 along c, with a harmonic mean of 28.4."]}, "run_times": {"this_property": ["r²SCAN single point with band energies, 2 runs (6 atoms, 392 k-points): 11 s (bands at 75 k-points) and 13 s (bands at 168 k-points) on 4 vCPUs (AMD EPYC).", "r²SCAN single point with band energies, 3 runs (6 atoms, 392 k-points): from 8 s (bands at 396 k-points) to 9 s (bands at 320 k-points) on 16 vCPUs (AMD EPYC), summing to 25 s.", "BoltzTraP2, band interpolation and Boltzmann transport, 3 runs (6 atoms, 6 bands): from 4 s (75 irreducible k-points) to 4 s (396 irreducible k-points) on 4 vCPUs (Intel Xeon), summing to 12 s.", "Together these used 9.1 vCPU-minutes."]}}